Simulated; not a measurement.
{"formula": "K2LiBO3", "space_group": "C2", "property": "electronic permittivity and Born charges", "method": {"name": "HSE06 perturbation theory, with the ions held, on the structure from r²SCAN", "program": "dft", "known_error": "In our tests of HSE06 on 19 crystals without moments, the electronic permittivity was typically 2% from the measured one, and at worst 35% too low."}, "notes": ["The indices and the reflectance, at normal incidence, hold well below the gap and above the vibrations, and the polarisability is by Clausius and Mossotti's relation. A single permittivity is a mean over directions, and the single index and the reflectance follow from the mean electronic permittivity. The principal indices are listed lowest first, and the birefringence is their spread.", "Tensors have x along a and y in the plane of a and b, and a Born tensor is that of the atom at its site's listed position, with a row for each direction of the field. An element's sites are numbered in the structure's order.", "The structure's stability wasn't tested in HSE06.", "The remaining notes are on the crystal's structure and ground state.", "The gap in r²SCAN is typically 20 to 30% too narrow, by our tests."], "structure": {"cell": {"a": 8.718, "b": 6.062, "c": 7.329, "beta": 102.9}, "sites": [["K", "2a", 0, 0, 0], ["K", "2b", 0, 0.1625, 0.5], ["K", "4c", 0.1741, 0.6646, 0.6764], ["Li", "4c", 0.1354, 0.4066, 0.9687], ["B", "4c", 0.1477, 0.6389, 0.2166], ["O", "4c", 0.0674, 0.4374, 0.2116], ["O", "4c", 0.13, 0.8072, 0.3351], ["O", "4c", 0.2409, 0.6661, 0.0856]], "relaxed_in": "r²SCAN", "starting_structure": "a measured one from the Crystallography Open Database"}, "values": {"electronic_permittivity": 2.41, "refractive_index": 1.55, "principal_refractive_indices": [1.526, 1.56, 1.574], "birefringence": 0.048, "reflectance_below_the_gap": 0.047, "electronic_polarisability_Å3_per_formula_unit": 7.22, "electronic_permittivity_tensor": [[2.4, 0, -0.07], [0, 2.43, 0], [-0.07, 0, 2.41]], "born_charges_e": [{"site": "K1", "mean": 1.15, "tensor": [[1.22, 0, 0.06], [0, 1.17, 0], [0.03, 0, 1.05]]}, {"site": "K2", "mean": 1.23, "tensor": [[1.2, 0, -0.03], [0, 1.24, 0], [-0.03, 0, 1.26]]}, {"site": "K3", "mean": 1.14, "tensor": [[1.16, 0.01, -0.02], [0.01, 1.07, -0.01], [0, -0.03, 1.2]]}, {"site": "Li", "mean": 0.95, "tensor": [[0.97, -0.11, 0.02], [-0.11, 0.92, 0.06], [-0.02, 0.11, 0.95]]}, {"site": "B", "mean": 1.77, "tensor": [[1.53, 0.47, -0.9], [0.49, 2.21, 0.58], [-0.92, 0.6, 1.55]]}, {"site": "O1", "mean": -1.67, "tensor": [[-1.59, -0.41, 0.04], [-0.42, -2.08, -0.05], [0.07, -0.08, -1.35]]}, {"site": "O2", "mean": -1.69, "tensor": [[-1.37, 0.11, 0.25], [0.11, -1.89, -0.47], [0.26, -0.52, -1.82]]}, {"site": "O3", "mean": -1.68, "tensor": [[-1.91, -0.16, 0.59], [-0.15, -1.43, 0], [0.6, 0.01, -1.69]]}]}, "ground_state": {"method": "r²SCAN", "program": "dft", "energy_above_hull_meV_per_atom": 0, "magnetic_order": "none"}, "run_times": {"this_property": ["HSE06 single point (14 atoms, 16 k-points): 13 s on 16 vCPUs (Intel Xeon).", "HSE06 DFPT permittivity and Born charges with their ground state (14 atoms, 16 k-points, further k-points of its own for the field's response): 31 s on 16 vCPUs (AMD EPYC).", "Together these used 12 vCPU-minutes."]}}